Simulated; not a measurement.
{"material": "amorphous SiO₂/largely crystalline HfO₂ with an oxide layer of 75% Sn and 25% Ce", "family": "dipole layers between amorphous silica and largely crystalline hafnia", "design": {"dopant": "Sn", "codopant": "Ce", "share": 25}, "added_cations_1e14_per_cm2": {"Ce": 1.81, "Sn": 5.44}, "method": "Learned potentials made this structure. NEP89 quenched the two films, and PET-MAD relaxed them, and then, with every mass set to 25 u, melted the middle of the stack at 5000 K, held it at 3200 K for 4.5 ps, cooled it to 1400 K in 9 ps and then to 100 K, and relaxed it. r²SCAN at 500 eV (PAW, Γ point, dipole correction) then relaxed it for up to 12 steps, towards 0.12 eV/Å. Atoms tagged 0 stayed where the potentials put them, and those tagged 2 moved as one body. The undoped stacks' and crystalline oxides' values were calculated beforehand in the DFT code, with the same PAW files. A threshold shift is the vacuum step of a blank, which is the same stack with a layer of HfO₂, less this stack's.", "check_against_measurements": "This method missed its check: for six elements, differences between mean shifts were 0.32 V off, where 0.25 was allowed and predicting no change gives 0.44. That supports a large change's direction, and not its size. The other quantities are unchecked. No measured shift was compared for Ce. No measured shift was compared for Sn.", "limits": "There is no silicon channel, gate metal or fixed charge, and the layer was put at the interface by hand. The potentials have no explicit long-range electrostatics. PET-MAD's energies favour large dipoles more than r²SCAN's do, so it probably exaggerates differences between layers. The slab's free faces can set its gap. The melt's height is fixed by an assumed volume for each oxide, which the added thickness mostly repeats.", "note": "This is one small glass. Its step scatters from glass to glass by 0.6 to 1.2 V, depending on the layer, so only the mean of many is a prediction. A state's shares are as the DFT code divides it among the atoms, and another division would give other shares.", "zero_of_the_shifts": "The blank only adds HfO₂ to HfO₂, which should shift nothing, yet its vacuum step lies 0.26 ± 0.05 V from that of the stack with no layer, for an unknown cause. So the zero of these shifts is unsure by about that much, and those from the blank were mostly more negative than the measured ones. This layer's mean shift is negative from the blank and positive from the stack with no layer, so the calculation doesn't show which way it moves a threshold.", "threshold_shift_of_all_cells_V": {"mean": -0.17, "standard_error": 0.061, "cells": 120, "mean_from_the_stack_with_no_layer": 0.108}, "r2SCAN": {"vacuum_step_hafnia_less_silica_eV": -0.992, "slab_gap_eV": 0.609, "highest_filled_state_shares": {"O": 0.95, "Si": 0.02, "Hf": 0.03, "Sn": 0.0, "Ce": 0.0}, "lowest_empty_state_shares": {"O": 0.03, "Si": 0.0, "Hf": 0.0, "Sn": 0.0, "Ce": 0.97}, "threshold_shift_V": -0.627, "largest_force_left_eV_per_angstrom": 0.029, "dopants": {"Ce": {"effective_coordination_number": 2.78, "oxygen_bond_angstrom": 2.086, "share_of_its_oxygens_on_Si": 0.6, "share_of_its_oxygens_on_Hf": 0.0}, "Sn": {"effective_coordination_number": 5.37, "oxygen_bond_angstrom": 2.05, "share_of_its_oxygens_on_Si": 0.46, "share_of_its_oxygens_on_Hf": 0.42}}, "Si_O_Si_bridges": 38, "oxygens_on_one_Si": 20, "O_O_bonds": 0}, "structure_from_the_learned_potentials": {"cell_angstrom": [10.5, 10.5, 30.0], "elements": "O O O O O O Si Si O Si Si O Si Si O O O Si O O O O O Si O Si O O O O O O Si O O Si Si Si O Si O O O O Si O O O Si O O Si Si Si O Si O O O Si O Si O O O Si O O O Si O O O Hf O Hf O O Hf O O O O O Hf Hf O O O O O O Hf O Hf O O O O Hf O O O O O O Hf Hf Hf Hf O O Hf O O O Hf Hf O O O Hf O O O Hf Hf Hf O Hf O O O Hf Hf O O Hf O O O O O Hf Sn O O Sn O O O O O O Ce O O O O O Ce O Sn Sn O Sn O Sn", "tags": "010010110101110000001111100001100101110110010101000011100010001111111111211221122212122212112112111122211112121122222122212122222121121112112111111111111111111111111111", "positions_angstrom": [[6.141, 8.973, 7.688], [0.027, 2.257, 15.484], [9.391, 1.949, 9.447], [10.166, 5.298, 6.642], [0.908, 7.607, 10.194], [6.963, 2.756, 8.8], [8.328, 3.207, 9.614], [4.238, 1.211, 15.406], [1.742, 6.793, 5.87], [4.653, 8.776, 10.82], [8.683, 5.002, 7.248], [8.449, 0.207, 11.496], [0.234, 1.051, 14.284], [6.822, 2.024, 16.779], [5.403, 3.307, 6.842], [3.148, 7.397, 8.046], [1.824, 9.548, 8.371], [3.17, 6.574, 6.642], [3.683, 3.306, 8.82], [4.172, 9.455, 9.437], [2.653, 6.643, 12.501], [6.011, 1.116, 12.202], [1.006, 8.461, 13.239], [3.34, 3.53, 10.406], [4.698, 7.218, 10.491], [0.199, 6.823, 6.392], [8.494, 9.266, 6.964], [4.538, 7.1, 5.913], [6.724, 8.22, 5.392], [3.786, 2.287, 11.354], [0.893, 4.574, 14.316], [7.877, 6.436, 7.026], [0.592, 8.653, 8.958], [1.799, 4.036, 10.614], [10.077, 9.801, 9.441], [8.997, 0.405, 9.953], [2.608, 8.181, 13.033], [4.037, 8.81, 15.789], [7.638, 0.006, 9.202], [6.258, 7.693, 17.105], [7.84, 1.261, 15.757], [3.407, 5.007, 6.893], [8.854, 4.558, 8.821], [3.465, 5.486, 14.956], [5.357, 8.448, 6.331], [6.993, 3.63, 17.066], [4.016, 9.436, 6.673], [5.551, 3.445, 13.154], [8.147, 7.855, 6.182], [7.968, 3.675, 6.562], [6.979, 1.038, 6.854], [7.304, 10.127, 7.675], [4.807, 2.102, 12.618], [5.326, 5.76, 10.32], [6.134, 9.26, 11.212], [4.506, 4.257, 7.809], [0.11, 7.644, 7.794], [5.345, 5.358, 8.722], [7.069, 9.615, 13.578], [3.329, 9.028, 8.121], [9.567, 7.525, 5.414], [6.842, 2.643, 7.19], [8.174, 3.407, 11.191], [1.495, 0.231, 14.881], [3.562, 9.051, 12.035], [6.967, 10.308, 12.126], [4.218, 4.77, 10.96], [4.812, 10.186, 15.41], [6.71, 5.658, 11.116], [10.275, 3.426, 14.182], [3.084, 8.357, 14.581], [3.887, 1.584, 13.866], [10.392, 3.657, 24.606], [3.297, 9.304, 19.155], [10.356, 5.374, 20.912], [10.39, 10.347, 23.08], [5.14, 9.229, 22.793], [1.668, 5.183, 19.163], [5.327, 6.767, 20.428], [5.139, 6.507, 22.594], [5.141, 3.977, 22.784], [6.888, 3.658, 24.603], [6.752, 1.147, 18.109], [8.64, 9.232, 22.788], [5.074, 1.545, 20.462], [6.89, 5.096, 23.074], [10.392, 6.463, 24.546], [10.388, 1.214, 24.557], [6.874, 2.666, 20.728], [1.639, 9.227, 22.789], [1.025, 2.537, 18.46], [3.506, 5.395, 20.932], [1.639, 7.755, 24.177], [10.476, 0.092, 20.925], [1.261, 1.131, 17.058], [8.641, 3.982, 22.792], [9.132, 7.866, 18.544], [1.694, 0.155, 18.891], [3.091, 1.442, 16.504], [6.848, 9.753, 19.07], [5.148, 1.256, 22.596], [8.64, 6.51, 22.591], [3.387, 8.903, 24.608], [7.051, 8.003, 20.449], [3.589, 7.856, 20.512], [0.194, 2.178, 13.124], [6.915, 4.019, 19.18], [1.64, 2.508, 24.182], [8.694, 6.779, 20.463], [5.139, 7.756, 24.18], [1.601, 8.06, 19.006], [6.609, 5.548, 14.162], [10.392, 5.094, 23.074], [3.39, 6.461, 24.55], [1.644, 6.504, 22.592], [10.388, 8.905, 24.605], [3.39, 10.342, 23.079], [10.464, 9.291, 19.231], [6.889, 6.464, 24.549], [6.89, 8.906, 24.606], [8.641, 1.262, 22.597], [1.556, 1.501, 20.5], [1.642, 3.975, 22.788], [5.526, 8.022, 18.528], [3.391, 3.655, 24.605], [3.391, 5.093, 23.075], [8.639, 7.76, 24.176], [5.142, 2.51, 24.179], [3.392, 1.213, 24.549], [8.636, 1.524, 20.487], [1.636, 1.255, 22.599], [9.088, 8.111, 15.484], [4.941, 10.472, 19.167], [6.89, 10.348, 23.081], [10.327, 4.093, 19.207], [10.412, 2.682, 20.789], [3.248, 0.131, 20.959], [8.64, 2.509, 24.183], [6.94, 5.397, 20.902], [8.682, 2.898, 18.987], [6.894, 1.215, 24.557], [9.66, 10.351, 14.256], [5.098, 2.978, 18.997], [1.676, 6.701, 20.503], [7.236, 4.43, 12.615], [3.228, 9.033, 17.131], [7.036, 9.136, 16.946], [0.518, 8.836, 15.189], [3.192, 4.341, 17.149], [10.411, 4.894, 17.058], [10.367, 7.91, 20.785], [7.221, 6.432, 16.874], [8.765, 10.466, 19.13], [0.178, 9.884, 16.992], [5.298, 4.85, 15.525], [8.85, 4.033, 13.832], [5.432, 2.211, 15.858], [8.653, 5.414, 18.912], [3.183, 2.673, 20.465], [6.858, 0.193, 20.913], [1.142, 5.88, 11.389], [0.836, 7.084, 16.154], [1.759, 5.266, 16.049], [9.28, 6.599, 17.0], [5.24, 5.463, 18.896], [3.514, 4.245, 19.152], [5.129, 7.584, 15.942], [7.968, 9.854, 15.278]]}, "structure_after_r2SCAN": {"cell_angstrom": [10.5, 10.5, 30.0], "elements": "O O O O O O Si Si O Si Si O Si Si O O O Si O O O O O Si O Si O O O O O O Si O O Si Si Si O Si O O O O Si O O O Si O O Si Si Si O Si O O O Si O Si O O O Si O O O Si O O O Hf O Hf O O Hf O O O O O Hf Hf O O O O O O Hf O Hf O O O O Hf O O O O O O Hf Hf Hf Hf O O Hf O O O Hf Hf O O O Hf O O O Hf Hf Hf O Hf O O O Hf Hf O O Hf O O O O O Hf Sn O O Sn O O O O O O Ce O O O O O Ce O Sn Sn O Sn O Sn", "tags": "010010110101110000001111100001100101110110010101000011100010001111111111211221122212122212112112111122211112121122222122212122222121121112112111111111111111111111111111", "positions_angstrom": [[6.141, 8.973, 7.688], [0.293, 2.532, 15.252], [9.391, 1.949, 9.447], [10.166, 5.298, 6.642], [0.954, 7.622, 10.203], [6.963, 2.756, 8.8], [8.336, 3.204, 9.596], [4.516, 1.472, 15.293], [1.742, 6.793, 5.87], [4.773, 8.832, 10.778], [8.683, 5.002, 7.248], [8.523, 0.269, 11.476], [0.509, 1.293, 14.075], [7.165, 2.306, 16.529], [5.403, 3.307, 6.842], [3.148, 7.397, 8.046], [1.824, 9.548, 8.371], [3.17, 6.574, 6.642], [3.683, 3.306, 8.82], [4.172, 9.455, 9.437], [2.862, 6.796, 12.422], [6.103, 1.168, 12.219], [1.192, 8.573, 13.131], [3.395, 3.591, 10.402], [4.808, 7.271, 10.484], [0.199, 6.823, 6.392], [8.494, 9.266, 6.964], [4.538, 7.1, 5.913], [6.724, 8.22, 5.392], [3.914, 2.35, 11.297], [1.177, 4.829, 14.021], [7.877, 6.436, 7.026], [0.592, 8.653, 8.958], [1.866, 4.129, 10.662], [10.077, 9.801, 9.441], [9.012, 0.417, 9.928], [2.788, 8.334, 12.95], [4.296, 9.083, 15.614], [7.638, 0.006, 9.202], [6.533, 7.979, 16.892], [8.117, 1.518, 15.463], [3.407, 5.007, 6.893], [8.854, 4.558, 8.821], [3.717, 5.757, 14.734], [5.357, 8.448, 6.331], [7.352, 3.914, 16.789], [4.016, 9.436, 6.673], [5.731, 3.594, 13.017], [8.147, 7.855, 6.182], [7.968, 3.675, 6.562], [6.979, 1.038, 6.854], [7.304, 10.127, 7.675], [4.961, 2.251, 12.544], [5.392, 5.802, 10.294], [6.244, 9.323, 11.161], [4.506, 4.257, 7.809], [0.11, 7.644, 7.794], [5.345, 5.358, 8.722], [7.245, 9.644, 13.516], [3.329, 9.028, 8.121], [9.567, 7.525, 5.414], [6.842, 2.643, 7.19], [8.186, 3.378, 11.168], [1.773, 0.493, 14.696], [3.716, 9.208, 11.972], [7.055, 10.367, 12.093], [4.26, 4.845, 10.95], [5.071, 10.446, 15.204], [6.823, 5.708, 10.997], [10.553, 3.662, 13.952], [3.269, 8.588, 14.479], [4.021, 1.876, 13.813], [10.745, 4.042, 24.334], [3.636, 9.655, 18.955], [10.704, 5.732, 20.628], [10.743, 10.732, 22.809], [5.494, 9.614, 22.522], [2.006, 5.536, 18.864], [5.659, 7.1, 20.155], [5.493, 6.892, 22.323], [5.494, 4.363, 22.513], [7.242, 4.043, 24.332], [7.141, 1.472, 17.88], [8.993, 9.618, 22.516], [5.426, 1.89, 20.185], [7.244, 5.481, 22.803], [10.746, 6.848, 24.274], [10.741, 1.599, 24.286], [7.217, 3.013, 20.452], [1.993, 9.613, 22.517], [1.351, 2.862, 18.2], [3.853, 5.747, 20.641], [1.993, 8.14, 23.906], [10.817, 0.465, 20.664], [1.558, 1.419, 16.848], [8.994, 4.368, 22.52], [9.485, 8.168, 18.296], [2.002, 0.477, 18.658], [3.406, 1.717, 16.414], [7.182, 10.067, 18.836], [5.501, 1.642, 22.325], [8.994, 6.895, 22.32], [3.741, 9.288, 24.336], [7.396, 8.34, 20.179], [3.936, 8.206, 20.292], [0.462, 2.409, 12.902], [7.261, 4.337, 18.908], [1.994, 2.894, 23.911], [9.04, 7.121, 20.204], [5.493, 8.142, 23.909], [1.946, 8.402, 18.787], [6.853, 5.736, 14.024], [10.746, 5.479, 22.803], [3.744, 6.846, 24.278], [1.998, 6.89, 22.32], [10.742, 9.29, 24.333], [3.744, 10.727, 22.808], [10.792, 9.613, 19.004], [7.243, 6.849, 24.277], [7.244, 9.291, 24.335], [8.995, 1.647, 22.325], [1.894, 1.856, 20.243], [1.996, 4.36, 22.516], [5.812, 8.345, 18.309], [3.745, 4.04, 24.333], [3.745, 5.478, 22.803], [8.993, 8.145, 23.905], [5.495, 2.895, 23.907], [3.746, 1.598, 24.278], [8.979, 1.858, 20.221], [1.99, 1.64, 22.328], [9.399, 8.343, 15.294], [5.288, 10.813, 18.895], [7.244, 10.733, 22.81], [10.677, 4.412, 18.955], [10.764, 3.048, 20.532], [3.598, 0.498, 20.685], [8.994, 2.894, 23.912], [7.284, 5.745, 20.605], [9.033, 3.227, 18.73], [7.248, 1.6, 24.285], [9.947, 10.586, 14.04], [5.442, 3.317, 18.715], [2.014, 7.041, 20.24], [7.404, 4.565, 12.522], [3.494, 9.368, 16.94], [7.33, 9.41, 16.73], [0.816, 9.09, 15.063], [3.488, 4.62, 16.895], [10.692, 5.122, 16.744], [10.692, 8.267, 20.556], [7.495, 6.722, 16.665], [9.096, 10.771, 18.898], [0.45, 10.176, 16.788], [5.53, 5.088, 15.418], [9.164, 4.326, 13.564], [5.728, 2.471, 15.688], [9.011, 5.739, 18.624], [3.527, 3.024, 20.183], [7.195, 0.55, 20.647], [1.28, 5.968, 11.501], [1.155, 7.348, 16.022], [2.031, 5.536, 15.814], [9.556, 6.848, 16.792], [5.56, 5.797, 18.586], [3.851, 4.583, 18.891], [5.374, 7.853, 15.762], [8.282, 10.087, 15.083]]}, "run_times": ["melt and quench of 2 cells with the learned potential PET-MAD, 64 runs (168 atoms): 2,030 to 7,468 s each on 4 vCPUs (AMD EPYC, Intel Xeon).", "r²SCAN relaxation, 128 runs (168 atoms): 374 to 7,427 s each on 16 vCPUs (AMD EPYC, Intel Xeon).", "HSE06 single point, 3 runs (168 atoms): 549 to 1,929 s each on 16 vCPUs (AMD EPYC, Intel Xeon)."]}